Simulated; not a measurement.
{"material": "I4/mcm CoSn₂(110) on Cmcm HfGe₂(010)", "family": "joints between two conductors", "design": {"substrate": "HfGe2", "film": "CoSn2", "fit": 1}, "method": "One abrupt interface between two stoichiometric slabs in vacuum, at 0 K, with the film strained to the substrate. Indices are on the axes of each space group's standard setting. Each crystal was relaxed beforehand in r²SCAN+rVV10 in VASP. The learned potential PET-MAD ranked its faces and endings, and with D3 chose the arrangement, and but for magnetic metals and some other magnets set the film's thinning and inner displacements and each slab's far face, which DFT holds as they are. r²SCAN+rVV10 in our DFT code (PAW, 480 eV, dipole correction) relaxed up to 6 Å on each side of the interface, and the same atoms of each slab alone, for up to three pairs of endings. The values are those of the pair with the highest work of separation less the cost of its two cuts, which is the potential's less what the bare slabs gain in DFT.", "check_against_measurements": {"summary": "The works were compared with published values for 30 pairs. The 6 pairs of solid elements, whose values rest on estimated surface energies, were 0.27 J/m² off (root mean square), but the 24 of a metal on a carbide, nitride or boride, mostly measured as liquid drops and then raised by 28% (the median by which the solid metals' calculated surface energies exceed their liquids' measured surface tensions), were 1.3 J/m² too high on average, and their differences hardly beat predicting none (1.15 against 1.26 J/m²). The work functions of 41 faces, nearly all of elements, were 0.31 eV off, and 0.11 eV too low on average. Works between other compounds, and the distance, are unchecked. About a fifth of the library was added after this comparison: most of its magnets, ordered alloys and semimetals, every crystal of over 24 atoms, and those with Pr, Nd or a noble gas.", "properties": {"work of separation": {"bar": "missed, with an error in a change of 1.18 J/m², against a bar of 0.45 and 1.44 for predicting no change", "least_change_taken_as_resolved": "1.45 J/m²"}, "contact potential": {"bar": "missed, with an error in a change of 0.41 eV, against a bar of 0.30 and 0.82 for predicting no change", "least_change_taken_as_resolved": "0.45 eV"}}}, "warnings": ["Nothing tests how far the two crystals would react in time, or whether this interface could be grown. Other faces, endings or oxygen contents can give very different values."], "caution": "Some of these results are doubtful; see the notes after them.", "substrate": {"formula": "HfGe2", "space_group": "Cmcm", "lattice_lengths_A": [3.78, 14.938, 3.733], "face": "(010)", "cells_in_the_ending": 1, "outer_planes_before_relaxing": "Hf, Ge at 0.7 Å, Ge at 2.5 Å", "on_the_relaxed_bare_face": "each element's outermost atom lies at a depth of 0.0 Å for Ge and 0.2 Å for Hf", "bare_work_function_eV": 3.85}, "film": {"formula": "CoSn2", "space_group": "I4/mcm", "lattice_lengths_A": [6.29, 6.29, 5.416], "face": "(110)", "cells_in_the_ending": 1, "outer_planes_before_relaxing": "Sn, Co₂ at 0.7 Å, Sn at 1.5 Å, Sn₂ at 3.0 Å", "on_the_relaxed_bare_face": "each element's outermost atom lies at a depth of 0.0 Å for Sn and 1.0 Å for Co", "note": "The lattice lengths are the unstrained crystal's, and the bare levels the strained film's.", "bare_work_function_eV": 4.49}, "fit": "3 cells of CoSn₂(110) on 5 of HfGe₂(010), with [001] along [101], in 70.5 Å² and 114 atoms; the film is strained by −0.2% and −2.1% in the plane and +0.9% along its normal", "values": {"work_of_separation_J_per_m2": 2.16, "shortest_distance_across_A": 2.49, "contact_potential_eV": 0.64}, "standard_errors": {}, "definitions": {"work_of_separation_J_per_m2": "The energy to part the interface into two relaxed slabs, with the film still strained.", "shortest_distance_across_A": "The shortest distance between an atom of the substrate and one of the film.", "contact_potential_eV": "The film's work function less the substrate's, on the bare faces that join."}, "search": ["the learned potential PET-MAD, with D3's dispersion, relaxed 48 placings of 6 pairs of endings, and has a work of separation of 1.98 J/m² for this one", "HfGe₂ ends, before relaxing and in one cell of its face, in Hf, Ge at 0.7 Å, Ge at 2.5 Å", "CoSn₂ ends, before relaxing and in one cell of its face, in Sn, Co₂ at 0.7 Å, Sn at 1.5 Å, Sn₂ at 3.0 Å"], "other_endings": ["in the same DFT with CoSn₂ ending in Sn, Sn at 1.5 Å, Co₂ at 2.2 Å, Sn at 3.0 Å (the cut goes through a plane of Sn₂, and leaves it partly filled, with Sn), which ranks 0.30 J/m² behind: contact potential +0.82 eV and work of separation 1.84 J/m², with a bare work function of 4.67 eV for CoSn₂ and Sn–Hf nearest across (its joined cell's furthest atom, of Sn, moved 1.83 Å; less sure, for a rearranged joined cell and a rearranged bare slab)", "in the same DFT with HfGe₂ ending in Ge₂, Hf at 2.2 Å, Ge at 2.9 Å, which ranks 0.64 J/m² behind: contact potential −0.76 eV and work of separation 1.56 J/m², with a bare work function of 5.25 eV for HfGe₂ and Co–Ge nearest across (its joined cell's furthest atom, of Ge, moved 0.27 Å)"], "bonding": "shortest distance across 2.49 Å (Co–Ge, the film's atom first); contacts within 1.17 times their covalent radii and 0.7 Å of both atoms' shortest: Co–Ge 5.7 per nm² at 2.49–2.51 Å, Sn–Ge 4.3 per nm² at 2.74–2.84 Å, Sn–Hf 14.2 per nm² at 2.75–3.42 Å, Co–Hf 9.9 per nm² at 2.81–3.23 Å", "structure": {"cell_A": [[3.733, 3.78, 0.0], [-11.198, 7.559, 0.0], [0.0, 0.0, 40.32]], "symbols": "Ge Ge Hf Ge Ge Hf Ge Ge Hf Ge Ge Hf Ge Ge Hf Ge Ge Hf Ge Ge Hf Ge Ge Hf Ge Ge Hf Ge Ge Hf Ge Ge Hf Ge Ge Hf Ge Ge Hf Ge Ge Hf Ge Ge Hf Ge Ge Hf Ge Ge Hf Ge Ge Hf Ge Ge Hf Ge Ge Hf Sn Sn Sn Co Co Sn Sn Sn Sn Co Co Sn Sn Sn Sn Co Co Sn Sn Sn Sn Co Co Sn Sn Sn Sn Co Co Sn Sn Sn Sn Co Co Sn Sn Sn Sn Co Co Sn Sn Sn Sn Co Co Sn Sn Sn Sn Co Co Sn", "substrate_atoms": 60, "positions_from_the_learned_potential_A": [[-6.53, 9.46, 6.92], [-8.4, 7.57, 6.94], [-4.67, 9.45, 9.22], [-10.27, 7.56, 9.59], [-4.67, 7.56, 11.48], [-6.53, 9.45, 12.18], [-10.27, 7.56, 14.32], [-4.67, 9.45, 14.33], [-8.43, 7.51, 16.43], [-6.68, 9.49, 17.29], [-8.38, 5.79, 18.86], [-6.34, 7.52, 19.11], [-2.8, 5.68, 6.92], [-4.66, 3.79, 6.94], [-0.93, 5.67, 9.22], [-2.8, 7.56, 9.59], [-0.93, 3.78, 11.48], [-2.8, 5.67, 12.18], [-2.8, 7.56, 14.32], [-0.93, 5.67, 14.33], [-4.69, 3.68, 16.47], [-2.98, 5.59, 17.44], [-0.92, 5.73, 18.89], [-2.71, 3.75, 19.82], [-6.53, 5.68, 6.92], [-4.66, 7.57, 6.94], [-4.67, 5.67, 9.22], [-6.53, 7.56, 9.59], [-4.67, 3.78, 11.48], [-6.53, 5.67, 12.18], [-6.53, 7.56, 14.32], [-4.67, 5.67, 14.33], [-4.64, 7.63, 16.43], [-6.4, 5.64, 17.19], [-4.72, 5.68, 20.28], [-2.9, 7.64, 19.34], [0.93, 1.9, 6.92], [2.8, 3.79, 6.94], [-8.4, 9.45, 9.22], [0.93, 3.78, 9.59], [-8.4, 7.56, 11.48], [0.93, 1.89, 12.18], [0.93, 3.78, 14.32], [-8.4, 9.45, 14.33], [2.84, 3.86, 16.48], [1.16, 1.94, 17.49], [-8.36, 9.39, 20.16], [-10.26, 7.54, 19.55], [-2.8, 1.9, 6.92], [-0.93, 3.79, 6.94], [-0.93, 1.89, 9.22], [-2.8, 3.78, 9.59], [2.8, 3.78, 11.48], [0.93, 5.67, 12.18], [-2.8, 3.78, 14.32], [-0.93, 1.89, 14.33], [-0.94, 3.76, 16.5], [0.91, 5.65, 17.08], [-0.97, 1.85, 18.79], [0.83, 3.81, 19.74], [-10.75, 7.95, 33.4], [-1.68, 2.57, 33.4], [-8.7, 5.89, 31.97], [-9.32, 8.41, 31.07], [-7.46, 10.3, 31.07], [-0.62, 1.48, 30.42], [-3.95, 8.63, 28.91], [-9.73, 6.93, 28.91], [-0.62, 1.48, 27.43], [-7.46, 10.3, 26.68], [-9.33, 8.41, 26.68], [-8.7, 5.89, 25.87], [0.4, 0.45, 24.47], [-1.64, 2.53, 24.48], [-5.04, 9.64, 22.84], [-9.41, 8.47, 22.26], [-7.51, 10.37, 22.28], [-0.69, 1.57, 21.49], [-5.77, 6.69, 33.4], [-7.9, 8.87, 33.4], [-3.73, 4.63, 31.97], [-4.35, 7.15, 31.07], [-6.22, 5.26, 31.07], [-6.84, 7.78, 30.42], [-2.71, 3.59, 28.91], [-4.75, 5.67, 28.91], [-6.84, 7.78, 27.43], [-6.21, 5.26, 26.68], [-4.35, 7.15, 26.68], [-3.72, 4.62, 25.92], [-5.8, 6.7, 24.47], [-7.89, 8.85, 24.49], [-3.68, 4.59, 22.92], [-4.36, 7.13, 22.23], [-6.18, 5.17, 22.25], [-6.93, 7.73, 21.79], [-0.79, 5.43, 33.4], [-2.92, 7.61, 33.4], [1.25, 3.37, 31.97], [-3.1, 2.11, 31.07], [-1.24, 4.0, 31.07], [-1.86, 6.52, 30.42], [2.27, 2.33, 28.91], [0.23, 4.41, 28.91], [-1.86, 6.52, 27.43], [-1.24, 4.0, 26.68], [-3.1, 2.11, 26.68], [1.25, 3.37, 25.94], [-0.82, 5.47, 24.48], [-2.89, 7.54, 24.43], [1.23, 3.4, 22.95], [-3.05, 2.09, 22.3], [-1.21, 3.97, 22.25], [-1.68, 6.36, 21.53]], "relaxed_positions_A": [[-6.53, 9.46, 6.92], [-8.4, 7.57, 6.94], [-4.67, 9.45, 9.22], [-10.27, 7.56, 9.59], [-4.67, 7.56, 11.48], [-6.53, 9.45, 12.18], [-10.27, 7.56, 14.32], [-4.67, 9.45, 14.33], [-8.41, 7.49, 16.45], [-6.68, 9.49, 17.3], [-8.41, 5.75, 18.82], [-6.39, 7.49, 19.18], [-2.8, 5.68, 6.92], [-4.66, 3.79, 6.94], [-0.93, 5.67, 9.22], [-2.8, 7.56, 9.59], [-0.93, 3.78, 11.48], [-2.8, 5.67, 12.18], [-2.8, 7.56, 14.32], [-0.93, 5.67, 14.33], [-4.7, 3.68, 16.48], [-2.95, 5.6, 17.42], [-0.93, 5.76, 18.92], [-2.67, 3.72, 19.91], [-6.53, 5.68, 6.92], [-4.66, 7.57, 6.94], [-4.67, 5.67, 9.22], [-6.53, 7.56, 9.59], [-4.67, 3.78, 11.48], [-6.53, 5.67, 12.18], [-6.53, 7.56, 14.32], [-4.67, 5.67, 14.33], [-4.66, 7.63, 16.44], [-6.41, 5.63, 17.22], [-4.7, 5.67, 20.29], [-2.92, 7.65, 19.4], [0.93, 1.9, 6.92], [2.8, 3.79, 6.94], [-8.4, 9.45, 9.22], [0.93, 3.78, 9.59], [-8.4, 7.56, 11.48], [0.93, 1.89, 12.18], [0.93, 3.78, 14.32], [-8.4, 9.45, 14.33], [2.83, 3.86, 16.49], [1.11, 1.93, 17.46], [-8.36, 9.4, 20.21], [-10.26, 7.54, 19.6], [-2.8, 1.9, 6.92], [-0.93, 3.79, 6.94], [-0.93, 1.89, 9.22], [-2.8, 3.78, 9.59], [2.8, 3.78, 11.48], [0.93, 5.67, 12.18], [-2.8, 3.78, 14.32], [-0.93, 1.89, 14.33], [-0.94, 3.76, 16.5], [0.91, 5.65, 17.09], [-0.96, 1.83, 18.81], [0.8, 3.84, 19.82], [-10.74, 7.97, 33.49], [-1.67, 2.58, 33.49], [-8.7, 5.9, 32.06], [-9.32, 8.42, 31.16], [-7.45, 10.31, 31.16], [-0.61, 1.49, 30.51], [-3.95, 8.64, 28.99], [-9.72, 6.94, 28.99], [-0.61, 1.49, 27.52], [-7.45, 10.31, 26.77], [-9.32, 8.42, 26.77], [-8.69, 5.9, 25.92], [0.41, 0.46, 24.53], [-1.64, 2.54, 24.54], [-4.99, 9.67, 22.9], [-9.43, 8.5, 22.28], [-7.49, 10.39, 22.33], [-0.69, 1.58, 21.54], [-5.76, 6.71, 33.49], [-7.9, 8.88, 33.49], [-3.72, 4.64, 32.06], [-4.34, 7.16, 31.16], [-6.21, 5.27, 31.16], [-6.83, 7.79, 30.51], [-2.7, 3.6, 28.99], [-4.74, 5.68, 28.99], [-6.83, 7.79, 27.52], [-6.21, 5.27, 26.77], [-4.34, 7.16, 26.77], [-3.72, 4.63, 25.99], [-5.77, 6.7, 24.55], [-7.89, 8.87, 24.56], [-3.68, 4.6, 22.96], [-4.31, 7.12, 22.29], [-6.18, 5.21, 22.27], [-6.89, 7.78, 21.87], [-0.79, 5.45, 33.49], [-2.92, 7.62, 33.49], [1.26, 3.38, 32.06], [-3.1, 2.12, 31.16], [-1.23, 4.01, 31.16], [-1.85, 6.53, 30.51], [2.28, 2.34, 28.99], [0.23, 4.42, 28.99], [-1.85, 6.53, 27.52], [-1.23, 4.01, 26.77], [-3.1, 2.12, 26.77], [1.25, 3.39, 26.01], [-0.81, 5.47, 24.55], [-2.87, 7.56, 24.49], [1.24, 3.41, 23.01], [-3.05, 2.1, 22.33], [-1.2, 3.98, 22.29], [-1.7, 6.37, 21.58]], "largest_force_eV_per_A": 0.023}, "notes_on_the_results": {"warnings": ["The joined cell has rearranged, moving an atom of Ge in HfGe₂ by 1.3 Å, and another search could end elsewhere."]}, "run_times": ["structure search with the learned potential PET-MAD and D3 (114 atoms): 305 s on 16 vCPUs (AMD EPYC).", "r²SCAN+rVV10 relaxation of a slab in our DFT code, 7 runs (54 to 114 atoms): 128 to 2,007 s each on 16 vCPUs (Intel Xeon).", "r²SCAN+rVV10 single point of a slab in our DFT code, 3 runs (114 atoms): 329 to 387 s each on 60 vCPUs (AMD EPYC, Intel Xeon).", "r²SCAN+rVV10 single point of a slab in our DFT code, 4 runs (54 to 60 atoms): 99 to 193 s each on 16 vCPUs (AMD EPYC, Intel Xeon)."]}